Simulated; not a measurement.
{"material": "amorphous Zn₇₃Si₂₇ oxide", "nominal_atomic_percent": {"O": 55.95, "Si": 11.89, "Zn": 32.16}, "how_its_cells_were_made": "The learned potential PET-MAD-S 1.6 cooled 6 melts of about 101 atoms (starting temperature 3200 to 3700 K) at 69 to 82 K/ps, with its pressure corrected to DFT's, to 45% of their starting temperature, and then to 300 K in a few ps. VASP, in r²SCAN+rVV10 without spin, then relaxed each glass's atoms and volume at 0 K. Springs kept the hot anions from pairing. So fast a quench leaves more disorder than a real glass has, and the composition may really crystallise or unmix.", "cell": "Number 2 of 6. One cell's values scatter about the glass's.", "atoms_in_the_cell": {"O": 56, "Si": 12, "Zn": 32}, "structure": {"method": "A learned potential's quench, last relaxed in r²SCAN+rVV10 by our DFT code.", "cubic_cell_side_angstrom": 10.923, "positions_angstrom": {"O": [[3.63, 0.13, 5.5], [0.64, 6.22, 10.15], [8.13, 2.45, 6.16], [6.48, 4.25, 4.69], [2.28, 6.13, 1.61], [3.24, 0.69, 8.03], [2.01, 2.09, 6.12], [5.02, 7.72, 8.66], [9.11, 5.01, 9.59], [4.88, 2.52, 8.95], [5.92, 9.25, 2.93], [10.04, 5.7, 1.16], [7.61, 5.0, 2.1], [1.83, 7.41, 7.4], [3.29, 9.06, 2.75], [1.82, 0.39, 1.83], [1.28, 10.53, 6.75], [7.85, 1.91, 9.07], [8.24, 10.63, 0.52], [10.36, 8.99, 8.67], [7.85, 2.86, 0.58], [5.56, 9.31, 5.9], [4.88, 8.75, 0.66], [10.9, 3.61, 10.64], [10.31, 2.21, 2.13], [5.67, 0.82, 7.06], [8.09, 7.69, 8.02], [9.75, 3.48, 4.43], [4.74, 0.33, 1.69], [3.88, 5.13, 6.7], [0.55, 0.81, 9.96], [1.46, 4.62, 5.9], [5.55, 3.33, 1.95], [8.08, 10.26, 8.08], [3.67, 5.46, 9.58], [10.56, 3.04, 7.0], [6.49, 5.01, 8.1], [1.86, 3.47, 8.31], [6.1, 0.65, 4.56], [8.08, 7.46, 1.19], [8.23, 1.57, 3.35], [2.64, 2.98, 0.57], [2.84, 6.67, 4.78], [3.5, 4.17, 4.19], [0.65, 8.85, 4.38], [2.17, 9.22, 9.78], [8.92, 9.63, 3.22], [5.23, 6.6, 2.89], [0.23, 8.92, 1.26], [5.33, 10.81, 9.5], [6.26, 4.74, 10.74], [9.45, 9.06, 6.15], [6.52, 6.82, 5.68], [8.94, 5.04, 6.33], [9.08, 6.55, 3.53], [10.67, 1.03, 4.54]], "Si": [[6.81, 3.96, 1.12], [8.71, 6.18, 1.98], [9.8, 2.02, 3.66], [2.51, 0.63, 6.55], [10.4, 5.17, 10.55], [5.23, 10.87, 5.71], [1.23, 3.32, 6.82], [9.04, 8.98, 7.73], [4.78, 0.98, 8.46], [9.35, 3.52, 6.01], [2.92, 5.13, 5.31], [4.6, 9.71, 1.99]], "Zn": [[5.1, 4.7, 3.33], [10.71, 10.37, 5.44], [6.22, 7.63, 1.56], [6.88, 2.43, 4.51], [3.3, 7.07, 2.88], [1.31, 10.33, 0.27], [2.83, 4.94, 0.29], [0.92, 7.23, 1.03], [9.23, 2.85, 9.97], [4.13, 2.02, 1.37], [7.3, 10.92, 9.86], [7.89, 1.05, 7.32], [3.73, 3.95, 8.37], [5.81, 5.05, 6.31], [8.33, 5.78, 8.03], [6.31, 8.06, 7.23], [1.45, 2.46, 9.88], [5.64, 7.91, 4.38], [8.64, 1.3, 1.38], [4.13, 9.14, 9.82], [5.58, 6.08, 9.57], [7.34, 10.55, 3.46], [1.62, 7.94, 5.67], [3.42, 6.73, 8.03], [9.65, 8.25, 4.27], [0.83, 10.42, 8.63], [6.64, 3.42, 9.2], [1.17, 2.13, 1.6], [1.42, 9.81, 2.9], [7.88, 5.68, 4.78], [9.22, 9.21, 1.35], [0.93, 7.77, 9.03]]}}, "density": {"method": "The volume that VASP's r²SCAN+rVV10 gave after the learned potential's quench.", "known_error": "It was 4% from the measured density (root mean square) in 45 oxide glasses and dense films.", "g_per_cm3": 4.24}, "thermal_conductivity": {"method": "Calculated by the harmonic theory of Allen and Feldman, in r²SCAN+rVV10 without spin, by our plane-wave PAW DFT code. That relaxed the cell's atoms again at its volume, to 0.003 eV/Å, and found its force constants by perturbation theory, at 500 eV and Γ. They were interpolated to 4×4×4 wavevectors, with the long-ranged forces of the Born charges. A mode's diffusivity sums its couplings to the others by the heat flux, and we gave that sum's delta function a Gaussian's standard deviation of 1.1 meV, which is four spacings of the lower half of the modes. The modes have Bose–Einstein statistics, and the structure is frozen at every temperature. Anharmonicity, the long free paths of sound waves, any electrons' heat and a film's interfaces are left out.", "known_error": "It usually reads low, and it failed its check on films. For about 55 bulk oxide glasses at room temperature, it gave a median 0.8 of the measured value, and 0.65 to 1.1 for eight in ten. About a quarter of those were measured as diffusivities, which we multiplied by our own heat capacities. For 19 oxide and nitride films the median was 0.8 too, but that range was 0.5 to 1.6, and it predicted the changes between one laboratory's films no better than assuming none. In–Zn and In–Ga–Zn oxides read 0.45 to 0.75, and no oxide of Hf or Zr could be checked. Other temperatures are nearly unchecked, and the cold values can be much lower still, as Si₃N₄'s was at 100 K.", "at_300_k_w_per_m_k": 0.625, "along_x_y_and_z_at_300_k_w_per_m_k": [0.596, 0.651, 0.629], "by_temperature_w_per_m_k": {"100 K": 0.4, "150 K": 0.495, "200 K": 0.555, "250 K": 0.596, "300 K": 0.625, "400 K": 0.662, "500 K": 0.684, "600 K": 0.698}}, "dielectric_response": {"method": "Perturbation theory in r²SCAN+rVV10 by our DFT code, on a shifted 2×2×2 mesh, with the ions' part from the harmonic modes at Γ. One soft mode can dominate that part in a cell.", "known_error": "These weren't themselves checked against measurements. In 356 oxide cells both constants were a median 2% above those of a method in VASP, whose static constant erred by about 25% against measured oxides. That one was 1.6 to 1.8 times too high for five of nine films with much La or Zr, and only 0.4 to 0.6 of the four highest measured constants, those of Nb₂O₅, SrTa₂O₆, LaLuO₃ and a bismuth borate.", "electronic_dielectric_constant": 3.17, "static_dielectric_constant": 8.61, "mean_born_charges_e": {"O": -1.83, "Si": 3.19, "Zn": 2.0}}, "run_times": ["r²SCAN+rVV10 relaxation, perturbation theory with a field and Allen–Feldman sums in our DFT code (100 atoms): 491 s on 16 vCPUs (AMD EPYC)."]}